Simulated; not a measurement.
{"formula": "CaNiPdAs2", "space_group": "I-4m2", "property": "relaxed structure and formation energy", "method": {"name": "r²SCAN", "program": "dft", "known_error": "On compounds other than oxides and halides in our tests, it missed measured formation enthalpies by 0.06 eV per atom and volumes by 1.6% on average. Its competing phases and elements may have used any of our builds. Put on one zero, their energies agreed within 0.13 meV per atom in nine of ten, but about one magnetic run in fifty ended in another state."}, "notes": ["A learned potential took the relaxation's first steps, and DFT finished it. No distortion of lower symmetry was looked for, except any that an order of spins or orbitals brings, so the crystal may be unstable against one.", "The hull is built from a list of measured and predicted phases of these elements, in the same method. Most of those were relaxed by a learned potential and then loosely by DFT, which in a few left the potential's cell as it was.", "In our tests the cohesive energies of 22 transition metals missed by 0.4 eV per atom on average, and a compound carries its elements' errors in proportion.", "The states at the Fermi level are averaged over about 0.1 eV.", "Our list of phases has no other structure of this formula, so none was compared."], "structure": {"cell": {"a": 4.185, "c": 10.109}, "sites": [["Ca", "2a", 0, 0, 0], ["Ni", "2c", 0, 0.5, 0.25], ["Pd", "2d", 0, 0.5, 0.75], ["As", "4e", 0, 0, 0.3756]], "relaxed_in": "r²SCAN", "before_relaxation": {"source": "a calculated one from the Open Quantum Materials Database", "space_group": "I-4m2", "cell": {"a": 4.227, "c": 10.158}, "sites": [["Ca", "2a", 0, 0, 0], ["Ni", "2c", 0, 0.5, 0.25], ["Pd", "2d", 0, 0.5, 0.75], ["As", "4e", 0, 0, 0.3754]]}}, "values": {"formation_energy_eV_per_atom": -0.717, "energy_above_hull_meV_per_atom": 54, "cohesive_energy_eV_per_atom": 4.03, "band_gap_eV": 0.0, "states_at_fermi_level_per_eV_per_atom": 0.41, "unenhanced_sommerfeld_coefficient_mJ_per_K2_per_mol_of_atoms": 0.97, "density_g_per_cm3": 6.66, "volume_Å3_per_atom": 17.71, "magnetic_order": "none", "dimensions_of_bonding": 3, "is_polar": false, "nearest_neighbours_Å": {"Ni–As": 2.45, "Pd–As": 2.45, "Ca–As": 3.22}, "neighbours": {"Ca": "8 As at 3.22 Å [2 more As at 3.80 Å]", "Ni": "4 As at 2.45 Å and 4 Pd at 2.96 Å [NiAs₄ tetrahedron, angles 106 to 118°]", "Pd": "4 As at 2.45 Å and 4 Ni at 2.96 Å [PdAs₄ tetrahedron, angles 106 to 118°]", "As": "2 Ni at 2.45 Å, 2 Pd at 2.45 Å, 1 As at 2.52 Å and 4 Ca at 3.22 Å"}, "shortest_distances_of_other_pairs_Å": {"Ca–Ni": 3.28, "Ca–Pd": 3.28}, "lowest_mixture_of_other_formulas": [{"formula": "Ca3Pd4As4", "space_group": "Pmmm", "share_of_atoms": 0.55, "formation_energy_eV_per_atom": -0.964, "structure_is_by_analogy": true}, {"formula": "CaNi2As2", "space_group": "I4/mmm", "share_of_atoms": 0.25, "formation_energy_eV_per_atom": -0.726, "structure_is_from": "the Materials Project"}, {"formula": "Ni11As8", "space_group": "P4_12_12", "share_of_atoms": 0.136, "formation_energy_eV_per_atom": -0.309, "structure_is_from": "the Materials Project"}, {"formula": "NiAs2", "space_group": "Pnnm", "share_of_atoms": 0.064, "formation_energy_eV_per_atom": -0.28, "structure_is_from": "the Materials Project"}], "energy_above_that_mixture_meV_per_atom": 54}, "notes_on_the_results": {"notes": ["Through its 8 As, Ca shares faces with 4 Ca, edges with 4 Ca, 4 Ni and 4 Pd, and corners with 8 Ni and 8 Pd. Through its 4 As, Ni shares edges with 4 Ca and 4 Pd, and corners with 8 Ca and 4 Ni (Ni–As–Ni 118°). Through its 4 As, Pd shares edges with 4 Ca and 4 Ni, and corners with 8 Ca and 4 Pd (Pd–As–Pd 118°).", "The formation energy is relative to fcc Ca, ferromagnetic fcc Ni, fcc Pd (ferromagnetic in r²SCAN, unlike the real metal; the moments lower that metal by about 10 meV per Pd atom) and black As (not its usual form).", "No lower state came from starting with parallel or opposed spins."]}, "run_times": {"relaxation_and_ground_state": ["The learned potential PET-OMat, first guess at the structure, which DFT may not use (5 atoms): 9 s on 4 vCPUs (AMD EPYC).", "r²SCAN single point, 11 runs: from 6 s (5 atoms, 128 k-points, spin-polarised) to 29 s (10 atoms, 216 k-points, spin-polarised, light settings) on 4 vCPUs (AMD EPYC), summing to 2.2 min.", "r²SCAN single point (10 atoms, 256 k-points, spin-polarised, light settings): 14 s on 16 vCPUs (AMD EPYC).", "r²SCAN relaxation, 2 runs (5 atoms): 18 s (512 k-points, 6 steps) and 24 s (972 k-points, 4 steps) on 4 vCPUs (AMD EPYC).", "r²SCAN single point with band energies (5 atoms, 512 k-points, bands at 210 k-points): 20 s on 4 vCPUs (AMD EPYC).", "Together these used 17 vCPU-minutes."]}}